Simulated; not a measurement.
{"formula": "Ta6NbRu2", "space_group": "C2/m", "property": "orbital make-up of the electronic states", "method": {"name": "r²SCAN, with Löwdin's projections of the states", "program": "our DFT code", "known_error": "In our tests on 61 crystals, our DFT code and VASP agreed within 0.05 eV on a centre and 1 point on a share nine times in ten, but another choice of orbitals often changes a share by 10 to 60% of itself, and typically moves a centre by 0.1 eV, or by 0.3 for an early metal's d and 0.7 for a metal's p."}, "notes": ["Our DFT code projects the states on free atoms' orbitals, made orthogonal by Löwdin's method, and our own script averages over energy, so counts and shares are approximate.", "A shell's centre is the mean energy of the middle 80% of its filled states, over all its element's atoms, and its marks are the means around their 10% and 90% points. Its count includes its share of the bonds, so a formally empty shell has one too.", "Energies are from the Fermi level, and states are counted down to −12 eV, or −17 for Ta 5d and Nb 4d. A shell may have gaps between its marks, so its centre is a mean and needn't be a level. Weight in a distant band can pull a mark far out, and the centre too.", "Densities of states are of both spins, and are converged to about 5%, except beside narrow peaks and in dips. Those at the Fermi level are averaged over about 0.1 eV, so beside a steep edge they take in its tail.", "The rest of the states lies in shells that aren't named, such as most elements' outer s, or in no orbital, as between the atoms. Most metals' empty p shells aren't projected on, so their neighbours' counts and shares take in part of that weight.", "These states are calculated without spin–orbit coupling, which would split Ta 5d."], "structure": {"cell": {"a": 10.268, "b": 3.212, "c": 9.731, "beta": 108.53}, "sites": [["Ta", "4i", 0.004, 0, 0.3312], ["Ta", "4i", 0.3299, 0, 0.1123], ["Ta", "4i", 0.3307, 0, 0.4389], ["Nb", "2a", 0, 0, 0], ["Ru", "4i", 0.3339, 0, 0.7788]], "relaxed_in": "r²SCAN", "starting_structure": "a calculated one from the Alexandria database"}, "values": {"filled_shells": {"Ta 5d": {"electrons_per_atom": 4.0, "centre_eV": -2.27, "lower_mark_eV": -4.5, "upper_mark_eV": -0.5}, "Nb 4d": {"electrons_per_atom": 4.2, "centre_eV": -2.48, "lower_mark_eV": -4.6, "upper_mark_eV": -0.6}, "Ru 4d": {"electrons_per_atom": 7.2, "centre_eV": -3.14, "lower_mark_eV": -4.6, "upper_mark_eV": -1.5}}, "states_at_the_fermi_level_per_eV_per_atom": 0.6, "mean_states_per_eV_per_atom_in_ranges_from_the_fermi_level": {"−1.5 to 0 eV": 0.93, "−0.3 to 0 eV": 0.66, "0 to 0.3 eV": 0.56, "0 to 1.5 eV": 0.78}, "shares_at_the_fermi_level_percent": {"Ta 5d": 58, "Nb 4d": 14, "Ru 4d": 12, "the rest": 16}, "states_at_the_fermi_level_per_eV_per_atom_of_its_element": {"Ta 5d": 0.53, "Nb 4d": 0.75, "Ru 4d": 0.32}}, "ground_state": {"method": "r²SCAN", "program": "our DFT code", "energy_above_hull_meV_per_atom": 43, "magnetic_order": "none"}, "notes_on_the_results": {"notes": ["Within 1.5 eV of the Fermi level the density of states, per eV and atom and averaged over about 0.1 eV, is highest (1.16) at −1.40 eV. Within 1.5 eV of the Fermi level it is lowest (0.55) at +0.20 eV."]}, "run_times": {"this_property": ["Our DFT code, r²SCAN single point with density of states (9 atoms, 12×12×12 k-mesh, 22×22×22 k-mesh for the density of states): 3.7 min on 16 vCPUs (AMD EPYC)."]}}